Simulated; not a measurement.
{"step": "CH2C* → CH2* + C*", "face": "Ni(111)", "about": "Part of a network of reactions for the thermal atomic layer deposition of Ni on itself. The slab was cut from the crystal at rev-vdW-DF2's lattice (a = 3.497 Å), and is 6.1 Å thick, with its lowest 50% of atoms held. It's a magnet in rev-vdW-DF2, with up to 0.7 μB on an atom, and the learned potentials that proposed its structures take no spin. In rev-vdW-DF2's tests of this slab with Cl, CO and an adatom, a finer k-mesh than the energies' moved an energy of adsorption by up to 0.01 eV (0.8%), a wider cell (where the site was the same) by 0.007 eV (0.4%), and more held layers by 0.01 eV (0.6%), where the percentages are of those energies' mean size. r²SCAN+rVV10 makes the clean slab a stronger magnet than rev-vdW-DF2 does (0.81 μB an atom against 0.65), and can stand apart on it: counted from CH₄ and H₂, it puts a C atom 0.48 eV higher, against at most 0.13 on the pure metals without spin.", "method": "Plane-wave PAW DFT in our DFT code. rev-vdW-DF2 made the structures and vibrations, from starts that learned potentials proposed, and r²SCAN+rVV10, optB88-vdW and RPBE are single points on those structures. optB88-vdW is close kin to rev-vdW-DF2, so their agreement shows little, and RPBE has no dispersion, so it binds large fragments too weakly. A star marks what is adsorbed. Each fragment is alone in its cell on a clean face, where a film that grows is crowded and rough. Energies are electronic, with no zero-point energy unless they say so. The slab is Ni64, with its lowest 32 atoms held, in a cell of 0.85 nm² by 22.5 Å, with a dipole correction. Its k-mesh is 2×2 shifted for structures and 3×3 shifted for energies, which are extrapolated from a Gaussian smearing of 0.2 eV. Each energy had a search for lower electronic states. rev-vdW-DF2's also tested for a magnet, and the other methods have spin only where it found one. Wavenumbers are with the slab held still, so by the reduced mass the stretch of a bond to one of its atoms is too low, by up to about half where that atom is much the lighter. Reactants and products are each at their lowest found, and apart, from runs that aren't among those timed here. Atoms count as bonded within 1.22 times the sum of their covalent radii plus 0.1 Å, and hollows of different stacking aren't told apart.", "search": "The learned potential PET-MAD began 18 scans and 40 guesses with the bonds half made, and refined the lowest, which it also tried at 24 other places. Another learned potential climbed from 32 copies of the lowest tops. DFT tried 3 of the lowest paths, and a lower one may exist. Moves between sites and conformers are taken to be faster than the step. One calculator jumped between all these structures, which is the likely cause of any warning on its trajectory's energy.", "known_errors": ["Against 15 barriers of small molecules on Ru, Rh, Ir and NiAl, derived from measurements (three are those of functionals that match molecular beams, one of them RPBE), the mean absolute error was 0.41 eV (46% of the mean size) in rev-vdW-DF2, 0.50 (55%) in r²SCAN+rVV10, 0.35 (39%) in optB88-vdW and 0.16 (18%) in RPBE. On average rev-vdW-DF2 put the 7 from the gas 0.56 eV (77%) too low, the 5 splittings on the surface 0.29 eV (31%) too low and the 3 recombinations 0.28 eV (22%) too high. In rev-vdW-DF2, 29 differences between them of over 0.2 eV (0.87 on average) were 58% off, and 86% had the right sign. So rev-vdW-DF2 missed our pass mark (0.2 eV and 25%, with differences under 50% off and 85% right in sign). RPBE met it. Trends between faces are barely tested. No measured case had a halogen, a precursor or a large ligand, or was on Mo or a silicide.", "A random 162 steps were searched again on PET-MAD alone, about three times as hard and from another seed. In rev-vdW-DF2 its top was over 0.1 eV lower (about 14% of a typical barrier) in 24, and that much higher in 11. Only 10 of the lower ones were converged saddles that lead to the products, and those were at most 0.5 eV lower.", "As a test of the program alone, VASP made r²SCAN+rVV10 single points on the same structures for 1099 steps of smaller fragments without spin. Its barriers differed from our DFT code's by a mean 0.004 eV (0.6% of their mean size), and by at most 0.03."], "outcome": "The top is a saddle that was converged on DFT's forces, with a negative curvature along its mode. DFT relaxations from its two sides gave the structures before and after it. Those could stop at 0.05 eV/Å, so either may be a shelf and no true minimum.", "top_above_the_reactants_eV": {"rev-vdW-DF2": 1.6, "r²SCAN+rVV10": 1.66, "optB88-vdW": 1.68, "RPBE": 1.76, "range": "0.16 eV, 10% of their mean size (0.08 eV without RPBE)"}, "reaction_energy_eV": {"rev-vdW-DF2": 0.78, "r²SCAN+rVV10": 0.84, "optB88-vdW": 0.86, "RPBE": 1.0, "range": "0.22 eV, 25% of their mean size (0.08 eV without RPBE)", "signs": "agree"}, "rates": {"about": "By transition-state theory, at kT/h over the highest in free energy of the top and the two sides, with no tunnelling, diffusion or count of equivalent paths. Where two fragments meet, a constant is per site, and is to be multiplied by both coverages. The adsorbate's atoms vibrate harmonically on a rigid slab, with imaginary modes and those under 50 cm⁻¹ raised to that, which understates the entropy of what is loosely bound.", "°C": [200, 300, 400], "forward": {"rev-vdW-DF2_zero_point_change_to_the_top_eV": -0.11, "rev-vdW-DF2_prefactor_over_the_top_at_300_°C_per_s": "4.9e+12", "log10_rate_constant_per_s": {"rev-vdW-DF2": [-3.3, -0.4, 1.6], "r²SCAN+rVV10": [-3.9, -1.0, 1.1], "optB88-vdW": [-4.2, -1.2, 0.9], "RPBE": [-5.0, -1.9, 0.3], "range": [1.7, 1.5, 1.3], "range_without_RPBE": [0.9, 0.8, 0.7]}}, "backward": {"rev-vdW-DF2_zero_point_change_to_the_top_eV": 0.0, "rev-vdW-DF2_prefactor_over_the_top_at_300_°C_per_s": "7.8e+12", "log10_rate_constant_per_s": {"rev-vdW-DF2": [4.2, 5.8, 6.8], "r²SCAN+rVV10": [4.2, 5.7, 6.8], "optB88-vdW": [4.2, 5.7, 6.8], "RPBE": [4.7, 6.1, 7.2], "range": [0.5, 0.4, 0.4], "range_without_RPBE": [0.0, 0.1, 0.0]}}}, "in_rev-vdW-DF2": {"apart": {"CH2C*": "C to 3 Ni; C to 1 Ni", "CH2*": "C to 3 Ni; H to 1 Ni", "C*": "C to 3 Ni"}, "along_the_path": {"before": {"eV_against_the_top_on_the_structures_mesh": -1.59, "parting_C1–C2_Å": 1.38, "bonded": "C to 3 Ni; C to 1 Ni"}, "top": {"eV_against_the_top_on_the_structures_mesh": 0.0, "parting_C1–C2_Å": 2.01, "bonded": "C to 3 Ni (×2)"}, "after": {"eV_against_the_top_on_the_structures_mesh": -0.54, "parting_C1–C2_Å": 2.88, "bonded": "C to 3 Ni (×2); H to 1 Ni"}}, "at_the_top": {"bonds_to_the_slab_Å": {"C1–Ni(s)": [1.79, 1.8, 1.84], "C2–Ni(s)": [1.94, 2.04, 2.12]}, "own_bonds_Å": {"C2–H3": 1.13, "C2–H4": 1.1}, "bader_charge_e": -0.72, "bader_charges_e": {"C1": -0.47, "C2": -0.39, "H3": 0.05, "H4": 0.09}, "work_function_eV": {"clean": 5.33, "with_it": 5.09}, "d_band_centre_of_the_bonded_atoms_when_clean_eV": -1.46, "moment_of_the_cell_μB": {"clean": 41.45, "with_it": 39.21}, "largest_move_of_a_slab_atom_Å": 0.19, "wavenumbers_cm-1": "409i 255 338 438 513 518 550 678 821 1342 2626 2990", "structure_Å": "C1 0.00 0.00 1.11; C2 -1.03 1.69 1.45; H3 -0.11 2.21 1.85; H4 -1.69 1.55 2.32; Ni(s) 1.35 0.50 0.06; Ni(s) 0.04 -1.59 0.19; Ni(s) -1.30 0.47 -0.03; Ni(s) 0.07 2.68 0.05; Ni(s) -2.40 2.63 0.12"}}, "run_times": ["a search for a fragment's poses with the learned potential PET-MAD (68 atoms): 141 s on 16 vCPUs (AMD EPYC).", "a search for a step's saddles with the learned potential PET-MAD (68 atoms): 380 s on 16 vCPUs (AMD EPYC).", "rev-vdW-DF2 search for a saddle and its ends in our DFT code, with the learned potential PET-MAD choosing the steps, 2 runs (68 atoms): 651 to 768 s each on 16 vCPUs (AMD EPYC, Intel Xeon).", "rev-vdW-DF2 relaxation of a slab in our DFT code (64 atoms): 78 s on 16 vCPUs (AMD EPYC).", "rev-vdW-DF2 single point on a slab in our DFT code, with a search for lower electronic states, 3 runs (64 to 68 atoms): 145 to 319 s each on 16 vCPUs (AMD EPYC, Intel Xeon).", "r²SCAN+rVV10 single point on a slab in our DFT code, with a search for lower electronic states, 2 runs (64 to 68 atoms): 474 to 550 s each on 16 vCPUs (AMD EPYC, Intel Xeon).", "optB88-vdW single point on a slab in our DFT code, with a search for lower electronic states, 2 runs (64 to 68 atoms): 158 to 231 s each on 16 vCPUs (AMD EPYC, Intel Xeon).", "RPBE single point on a slab in our DFT code, with a search for lower electronic states, 2 runs (64 to 68 atoms): 129 to 316 s each on 16 vCPUs (AMD EPYC, Intel Xeon).", "searches for saddles and their ends with a learned potential, and not DFT (68 atoms): 8 s on one shared H100.", "rev-vdW-DF2 force constants of an adsorbate by finite differences in our DFT code (68 atoms): 1,475 s on 16 vCPUs (Intel Xeon)."]}